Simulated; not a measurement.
{"subject": "Diffusion of Sc along the Σ5 (310)[001] symmetric tilt boundary of Mo (bcc)", "series": ["Solutes and the host's own atoms diffusing along the Σ5 (310)[001] symmetric tilt boundary of Mo (bcc), in which the moving element changes", "Diffusion of Sc along grain boundaries of Mo (bcc), in which the boundary changes", "Diffusion of Sc along the Σ5 (310)[001] symmetric tilt boundary of metals, in which the host changes"], "method": "Plane-wave PAW r²SCAN, at a cutoff of 450 eV, with no spin–orbit coupling, zero-point energy, tunnelling or entropy. The periodic cell has 130 sites and one defect, 9.3 Å from its images. Its size is fixed, as are the atoms at its second boundary, 13.2 Å away. The perfect crystal's cell has 128 sites, and meshes that are about as dense. A learned potential proposed the defect's forms and the hops between them, some of several atoms at once, within about 4.5 Å of the boundary. An optimiser of ours then relaxed on r²SCAN's forces the forms that might be lowest, and the forms and saddles of the lowest routes, aiming at 0.03 eV/Å, on 5 k-points and with a Gaussian smearing of 0.25 eV. Those runs had no spin. It passed by those of the host's hops that the potential, corrected by the case's DFT results, put about 0.3 eV or more under their route's top. Hops in which atoms pass from site to site in a ring round the cell were left out. Each relaxed hop was traced from end to end, in steps that move no atom by more than about 1 Å, so a short one may have no points but its ends and its top. No frequencies were calculated. Each energy is a single point on 26 k-points, with a search for lower electronic states, extrapolated from a smearing of 0.15 eV. There the program solves a few k-points and interpolates to the rest, and the search's trials take a coarser mesh. The other methods are such single points on r²SCAN's deciding structures, on 26 k-points, scaled to their own volume of Mo: PBEsol (300 eV, lengths × 0.9932) and RPBE (300 eV, lengths × 1.008). Lengths, charges and moments are r²SCAN's. A route is a chain of hops that carries Sc on without end, at least partly along the named direction, and its migration barrier is its highest point over that defect's lowest form. A guest and its vacancy or extra atom travel together, within about half the cell's width, so routes on which they part are left out. Each activation energy counts from the lowest state in its own cell, so where the boundary binds the mover it can have a higher one than the crystal and still carry more. An activation energy adds the cost of forming that defect from the lowest state of Sc in the same cell, with the host's atoms taken from or given to the perfect crystal.", "known_errors": "In random cases without a gap, a second search, twice as hard and on another potential, changed the easiest direction's value by 0.03 eV on average (2% of the mean value), and by over 0.1 eV in 4 of 32, and the other direction's by 0.02 eV on average (1% of the mean value), and by over 0.1 eV in 3 of 32. In tests, mostly of metals' grain boundaries, a new search in a cell of about twice the area changed the easiest direction's value by 0.15 eV on average (8% of the mean value), and by over 0.1 eV in 7 of 12, and the other direction's by 0.13 eV on average (6% of the mean value), and by over 0.1 eV in 3 of 11. One ordered boundary or interface at 0 K isn't a real one, which is more disordered and has many routes.", "lab_check": "This sort missed its lab check, of activation energies in metals. Differences between guests in one metal were off by 0.41 eV, or 148% of their measured size. Differences between metals' self-diffusion were off by 0.50 eV, or 54% of their measured size. Most guests' measurements are of the triple product, which includes segregation, and were compared with the route's top over the guest in the perfect crystal. The median of three of our higher-energy boundaries stood for a polycrystal. Each was taken in its easiest direction, though a real polycrystal needs the harder ones too.", "clean_boundary": {"method": "r²SCAN", "crystal": "bcc", "sigma": 5, "disorientation_deg": 36.87, "energy_J_m2": 1.835, "excess_volume_A": 0.24, "work_of_separation_J_m2": 4.91, "roomiest_hole_radius_A": 2.19, "roomiest_hole_radius_in_the_bulk_A": 1.76, "repeat_in_coincidence_cells": 1, "found_by": "A search of 1,734 trials on interatomic potentials, ranked by the learned PET-MAD, varied the grains' slide, the boundary's number of atoms and its repeat, at the crystal's composition. r²SCAN relaxed the lowest candidates, and this is the lowest of those that ended soundly, or the simplest that ties with it."}, "doubts": ["Some of these results are doubtful; see the notes after them."], "in_the_perfect_crystal": [{"defect": "Sc on a site", "searched": {"PET-MAD": {"starts": 5, "forms": 1}, "r²SCAN": {"forms": 1}}, "forms": [{"form": "A", "Sc": {"neighbours_A": {"Mo": [2.78, 2.78, 2.78, 2.78, 2.78, 2.78, 2.78, 2.78, 3.15, 3.15, 3.15, 3.15, 3.15, 3.15]}, "next_atom_beyond_those_A": 4.46, "Voronoi_volume_A3": 16.3, "from_the_nearest_Mo_site_A": 0.0, "Bader_charge_e": 1.36}, "over_the_lowest_form_eV": {"r²SCAN": 0.0}}], "lowest_form_over_the_lowest_state_of_Sc_here_eV": {"r²SCAN": 0.0, "PBEsol": 0.0, "RPBE": 0.0}}, {"defect": "Sc in place of Mo, with one Mo vacancy", "searched": {"PET-MAD": {"starts": 25, "forms": 7, "paths": 16}, "r²SCAN": {"forms": 4, "paths": 2}}, "forms": [{"form": "A", "Sc": {"neighbours_A": {"Mo": [2.75, 2.75, 2.75, 2.84, 2.84, 2.84, 2.97, 3.05, 3.05, 3.05, 3.26, 3.26, 3.26]}, "next_atom_beyond_those_A": 4.23, "Voronoi_volume_A3": 18.6, "from_the_nearest_Mo_site_A": 0.23, "Bader_charge_e": 1.4}, "emptiest_Mo_site_before_it_was_emptied": {"neighbours_A": {"Mo": [2.73, 2.73, 2.73, 2.73, 2.73, 2.73, 2.73, 2.73, 3.15, 3.15, 3.15, 3.15, 3.15, 3.15]}, "next_atom_beyond_those_A": 4.46, "Voronoi_volume_A3": 15.6}, "nearest_atom_to_that_site_now_A": 2.49, "Sc_to_that_A": 2.49, "over_the_lowest_form_eV": {"r²SCAN": 0.0}}, {"form": "B", "Sc": {"neighbours_A": {"Mo": [2.78, 2.78, 2.78, 2.78, 2.78, 2.78, 2.79, 2.79, 3.14, 3.14, 3.14, 3.14, 3.16, 3.16]}, "next_atom_beyond_those_A": 4.45, "Voronoi_volume_A3": 16.3, "from_the_nearest_Mo_site_A": 0.01, "Bader_charge_e": 1.36}, "emptiest_Mo_site_before_it_was_emptied": {"neighbours_A": {"Mo": [2.73, 2.73, 2.73, 2.73, 2.73, 2.73, 2.73, 2.73, 3.15, 3.15, 3.15, 3.15, 3.15, 3.15]}, "next_atom_beyond_those_A": 4.46, "Voronoi_volume_A3": 15.6}, "nearest_atom_to_that_site_now_A": 2.68, "Sc_to_that_A": 4.44, "over_the_lowest_form_eV": {"r²SCAN": 0.17}}], "lowest_form_over_the_lowest_state_of_Sc_here_eV": {"r²SCAN": 2.94, "PBEsol": 2.89, "RPBE": 2.64}, "main_hops": [{"hop": 1, "between_forms": ["A", "A"], "atoms_that_move_A": [["Sc", 2.26]], "Sc_at_the_top": {"neighbours_A": {"Mo": [2.74, 2.74, 2.74, 2.74, 2.74, 2.74]}, "next_atom_beyond_those_A": 3.39, "Voronoi_volume_A3": 20.3, "Bader_charge_e": 1.4}, "top_over_its_two_ends_eV": {"r²SCAN": [0.7, 0.7]}, "top_over_the_lowest_form_eV": {"r²SCAN": 0.7}}, {"hop": 2, "between_forms": ["A", "B"], "atoms_that_move_A": [["Mo", 2.65]], "Mo_at_the_top": {"neighbours_A": {"Mo": [2.64, 2.67, 2.67, 2.71, 2.71, 2.73]}, "next_atom_beyond_those_A": 3.14, "Voronoi_volume_A3": 19.2, "Bader_charge_e": 0.04}, "top_over_its_two_ends_eV": {"r²SCAN": [1.43, 1.26]}, "top_over_the_lowest_form_eV": {"r²SCAN": 1.43}}], "lowest_route_in_any_direction": {"hops_in_a_repeat": 7, "repeat_A": 2.74, "highest_hop": 2, "migration_barrier_eV": {"r²SCAN": 1.43, "PBEsol": 1.32, "RPBE": 1.28}}}, {"defect": "Sc as an interstitial, or on a site beside an interstitial Mo atom", "not_calculated": "The learned potential put this defect's forms, and any routes that it found, over 1 eV above another's."}], "at_the_boundary": [{"defect": "Sc on a site", "searched": {"PET-MAD": {"starts": 21, "forms": 5}, "r²SCAN": {"forms": 2}}, "forms": [{"form": "A", "Sc": {"height_A": 0.0, "neighbours_A": {"Mo": [2.7, 2.7, 2.78, 2.78, 3.01, 3.01, 3.14, 3.14, 3.15, 3.15, 3.18, 3.18, 3.32, 3.33]}, "next_atom_beyond_those_A": 4.1, "Voronoi_volume_A3": 18.4, "from_the_nearest_Mo_site_A": 0.08, "Bader_charge_e": 1.38}, "over_the_lowest_form_eV": {"r²SCAN": 0.0}}], "lowest_form_over_the_lowest_state_of_Sc_here_eV": {"r²SCAN": 0.0, "PBEsol": 0.0, "RPBE": 0.0}}, {"defect": "Sc in place of Mo, with one Mo vacancy", "searched": {"PET-MAD": {"starts": 167, "forms": 164, "paths": 671}, "r²SCAN": {"forms": 27, "paths": 19, "further_tops_looked_at": 20}}, "forms": [{"form": "A", "Sc": {"height_A": 0.21, "neighbours_A": {"Mo": [2.83, 2.91, 2.99, 3.05, 3.14, 3.14, 3.14, 3.23, 3.36, 3.45, 3.49, 3.5, 3.54]}, "next_atom_beyond_those_A": 3.66, "Voronoi_volume_A3": 22.6, "from_the_nearest_Mo_site_A": 1.05, "Bader_charge_e": 1.52}, "emptiest_Mo_site_before_it_was_emptied": {"height_A": 1.19, "neighbours_A": {"Mo": [2.53, 2.63, 2.63, 2.64, 2.73, 2.77, 3.09, 3.09, 3.12, 3.15, 3.15, 3.2, 3.32]}, "next_atom_beyond_those_A": 3.95, "Voronoi_volume_A3": 16.4}, "nearest_atom_to_that_site_now_A": 1.49, "Sc_to_that_A": 1.49, "over_the_lowest_form_eV": {"r²SCAN": 0.0}}, {"form": "B", "Sc": {"height_A": 0.01, "neighbours_A": {"Mo": [2.69, 2.71, 2.78, 2.8, 2.97, 2.97, 3.11, 3.11, 3.14, 3.17, 3.18, 3.23, 3.28, 3.31]}, "next_atom_beyond_those_A": 4.1, "Voronoi_volume_A3": 18.3, "from_the_nearest_Mo_site_A": 0.07, "Bader_charge_e": 1.38}, "emptiest_Mo_site_before_it_was_emptied": {"height_A": 1.19, "neighbours_A": {"Mo": [2.53, 2.63, 2.63, 2.64, 2.73, 2.77, 3.09, 3.09, 3.12, 3.15, 3.15, 3.2, 3.32]}, "next_atom_beyond_those_A": 3.95, "Voronoi_volume_A3": 16.4}, "nearest_atom_to_that_site_now_A": 2.22, "Sc_to_that_A": 4.74, "over_the_lowest_form_eV": {"r²SCAN": 0.99}}, {"form": "C", "Sc": {"height_A": 1.09, "neighbours_A": {"Mo": [2.53, 2.71, 2.77, 2.79, 2.81, 2.86, 3.12, 3.12, 3.15, 3.19, 3.19, 3.34]}, "next_atom_beyond_those_A": 3.8, "Voronoi_volume_A3": 18.2, "from_the_nearest_Mo_site_A": 0.16, "Bader_charge_e": 1.29}, "emptiest_Mo_site_before_it_was_emptied": {"height_A": 1.19, "neighbours_A": {"Mo": [2.53, 2.63, 2.63, 2.64, 2.73, 2.77, 3.09, 3.09, 3.12, 3.15, 3.15, 3.2, 3.32]}, "next_atom_beyond_those_A": 3.95, "Voronoi_volume_A3": 16.4}, "nearest_atom_to_that_site_now_A": 2.18, "Sc_to_that_A": 3.08, "over_the_lowest_form_eV": {"r²SCAN": 1.43}}, {"form": "D", "Sc": {"height_A": 1.11, "neighbours_A": {"Mo": [2.55, 2.68, 2.73, 2.8, 2.83, 2.88, 3.12, 3.14, 3.18, 3.2, 3.2, 3.24]}, "next_atom_beyond_those_A": 3.74, "Voronoi_volume_A3": 18.0, "from_the_nearest_Mo_site_A": 0.14, "Bader_charge_e": 1.28}, "emptiest_Mo_site_before_it_was_emptied": {"height_A": 1.19, "neighbours_A": {"Mo": [2.53, 2.63, 2.63, 2.64, 2.73, 2.77, 3.09, 3.09, 3.12, 3.15, 3.15, 3.2, 3.32]}, "next_atom_beyond_those_A": 3.95, "Voronoi_volume_A3": 16.4}, "nearest_atom_to_that_site_now_A": 2.32, "Sc_to_that_A": 3.1, "over_the_lowest_form_eV": {"r²SCAN": 1.43}}, {"form": "E", "Sc": {"height_A": 0.01, "neighbours_A": {"Mo": [2.69, 2.69, 2.75, 2.77, 3.02, 3.05, 3.13, 3.16, 3.16, 3.18, 3.18, 3.31, 3.31]}, "next_atom_beyond_those_A": 4.02, "Voronoi_volume_A3": 19.1, "from_the_nearest_Mo_site_A": 0.07, "Bader_charge_e": 1.35}, "emptiest_Mo_site_before_it_was_emptied": {"height_A": 0.0, "neighbours_A": {"Mo": [2.63, 2.63, 2.63, 2.63, 2.99, 2.99, 3.09, 3.09, 3.15, 3.15, 3.2, 3.2, 3.29, 3.29]}, "next_atom_beyond_those_A": 4.19, "Voronoi_volume_A3": 17.3}, "nearest_atom_to_that_site_now_A": 2.41, "Sc_to_that_A": 3.14, "over_the_lowest_form_eV": {"r²SCAN": 1.5}}, {"form": "F", "Sc": {"height_A": 1.11, "neighbours_A": {"Mo": [2.59, 2.69, 2.71, 2.74, 2.79, 2.84, 3.1, 3.11, 3.12, 3.16, 3.17, 3.18, 3.19]}, "next_atom_beyond_those_A": 4.15, "Voronoi_volume_A3": 17.1, "from_the_nearest_Mo_site_A": 0.11, "Bader_charge_e": 1.31}, "emptiest_Mo_site_before_it_was_emptied": {"height_A": 2.11, "neighbours_A": {"Mo": [2.63, 2.64, 2.7, 2.72, 2.73, 2.74, 2.77, 2.99, 3.12, 3.15, 3.15, 3.15, 3.17]}, "next_atom_beyond_those_A": 3.95, "Voronoi_volume_A3": 16.0}, "nearest_atom_to_that_site_now_A": 2.5, "Sc_to_that_A": 3.84, "over_the_lowest_form_eV": {"r²SCAN": 1.96}}], "lowest_form_over_the_lowest_state_of_Sc_here_eV": {"r²SCAN": 1.05, "PBEsol": 1.0, "RPBE": 0.85}, "main_hops": [{"hop": 1, "between_forms": ["one that isn't listed", "one that isn't listed"], "atoms_that_move_A": [["Mo", 2.42]], "Mo_at_the_top": {"height_A": 1.08, "neighbours_A": {"Mo": [2.61, 2.66, 2.75, 2.84, 2.93, 3.03, 3.11]}, "next_atom_beyond_those_A": 3.34, "Voronoi_volume_A3": 20.7, "Bader_charge_e": 0.15}, "top_over_the_lowest_form_eV": {"r²SCAN": 2.28}}, {"hop": 2, "between_forms": ["E", "E"], "atoms_that_move_A": [["Sc", 3.13]], "Sc_at_the_top": {"height_A": 0.0, "neighbours_A": {"Mo": [2.51, 2.51, 2.75, 2.75]}, "next_atom_beyond_those_A": 3.11, "Voronoi_volume_A3": 20.9, "Bader_charge_e": 1.3}, "top_over_its_two_ends_eV": {"r²SCAN": [0.8, 0.8]}, "top_over_the_lowest_form_eV": {"r²SCAN": 2.3}}, {"hop": 3, "between_forms": ["E", "B"], "atoms_that_move_A": [["Mo", 2.28]], "Mo_at_the_top": {"height_A": 0.62, "neighbours_A": {"Mo": [2.47, 2.62, 2.66, 2.7, 2.89, 2.96]}, "next_atom_beyond_those_A": 3.26, "Voronoi_volume_A3": 20.4, "Bader_charge_e": 0.13}, "top_over_its_two_ends_eV": {"r²SCAN": [0.84, 1.36]}, "top_over_the_lowest_form_eV": {"r²SCAN": 2.34}}, {"hop": 4, "between_forms": ["D", "C"], "atoms_that_move_A": [["Sc", 3.02]], "Sc_at_the_top": {"height_A": 0.95, "neighbours_A": {"Mo": [2.47, 2.55, 2.65, 2.82, 3.0]}, "next_atom_beyond_those_A": 3.17, "Voronoi_volume_A3": 20.8, "Bader_charge_e": 1.26}, "top_over_its_two_ends_eV": {"r²SCAN": [1.11, 1.12]}, "top_over_the_lowest_form_eV": {"r²SCAN": 2.55}}, {"hop": 5, "between_forms": ["one that isn't listed", "one that isn't listed"], "atoms_that_move_A": [["Mo", 2.75]], "Mo_at_the_top": {"height_A": 1.56, "neighbours_A": {"Mo": [2.52, 2.58, 2.66, 2.75, 2.76, 2.76]}, "next_atom_beyond_those_A": 3.33, "Voronoi_volume_A3": 19.3, "Bader_charge_e": 0.05}, "top_over_the_lowest_form_eV": {"r²SCAN": 2.57}}, {"hop": 6, "between_forms": ["one that isn't listed", "one that isn't listed"], "atoms_that_move_A": [["Mo", 2.41], ["Mo", 1.15]], "Mo_at_the_top": {"height_A": 1.11, "neighbours_A": {"Mo": [2.53, 2.74, 2.83, 2.86, 2.87, 2.98, 3.14], "Sc": [3.23]}, "next_atom_beyond_those_A": 3.43, "Voronoi_volume_A3": 20.6, "Bader_charge_e": 0.06}, "top_over_the_lowest_form_eV": {"r²SCAN": 2.59}}, {"hop": 7, "between_forms": ["A", "F"], "atoms_that_move_A": [["Mo", 2.82], ["Sc", 0.97]], "Sc_at_the_top": {"height_A": 1.0, "neighbours_A": {"Mo": [2.7, 2.76, 2.78, 2.82, 2.84, 2.86, 2.99, 3.1, 3.13, 3.2, 3.22, 3.25, 3.34]}, "next_atom_beyond_those_A": 4.12, "Voronoi_volume_A3": 18.2, "Bader_charge_e": 1.35}, "top_over_its_two_ends_eV": {"r²SCAN": [2.64, 0.68]}, "top_over_the_lowest_form_eV": {"r²SCAN": 2.64}}], "lowest_route_along_[001]": {"hops_in_a_repeat": 9, "repeat_A": {"[001]": 3.15, "[1-30]": 0.0}, "highest_hop": 3, "migration_barrier_eV": {"r²SCAN": 2.34, "PBEsol": 2.41, "RPBE": 2.32}}, "lowest_route_along_[1-30]": {"hops_in_a_repeat": 22, "repeat_A": {"[001]": 1.58, "[1-30]": 4.98}, "highest_hop": 7, "migration_barrier_eV": {"r²SCAN": 2.64, "PBEsol": 2.63, "RPBE": 2.52}}}, {"defect": "Sc as an interstitial, or on a site beside an interstitial Mo atom", "searched": {"PET-MAD": {"starts": 152, "forms": 47, "paths": 560}, "r²SCAN": {"forms": 12, "paths": 10, "further_tops_looked_at": 39}}, "forms": [{"form": "A", "Sc": {"height_A": 1.01, "neighbours_A": {"Mo": [2.67, 2.73, 2.83, 2.9, 3.0, 3.07, 3.07, 3.08, 3.13, 3.14, 3.28, 3.32]}, "next_atom_beyond_those_A": 3.4, "Voronoi_volume_A3": 19.0, "from_the_nearest_Mo_site_A": 0.3, "Bader_charge_e": 1.39}, "Mo_atom_farthest_off_a_site": {"height_A": 0.04, "neighbours_A": {"Mo": [2.43, 2.46, 2.48, 2.5, 2.72, 2.74]}, "next_atom_beyond_those_A": 3.06, "Voronoi_volume_A3": 15.7, "from_the_nearest_Mo_site_A": 1.67}, "Sc_to_that_A": 3.07, "host_atoms_well_off_their_sites": 2, "over_the_lowest_form_eV": {"r²SCAN": 0.0}}, {"form": "B", "Sc": {"height_A": 1.04, "neighbours_A": {"Mo": [2.7, 2.75, 2.79, 2.8, 2.89, 2.95, 2.98, 3.1, 3.17, 3.24, 3.27]}, "next_atom_beyond_those_A": 3.41, "Voronoi_volume_A3": 18.6, "from_the_nearest_Mo_site_A": 0.31, "Bader_charge_e": 1.38}, "Mo_atom_farthest_off_a_site": {"height_A": 0.05, "neighbours_A": {"Mo": [2.46, 2.47, 2.52, 2.58, 2.65, 2.69]}, "next_atom_beyond_those_A": 3.0, "Voronoi_volume_A3": 16.0, "from_the_nearest_Mo_site_A": 1.54}, "Sc_to_that_A": 3.49, "host_atoms_well_off_their_sites": 3, "over_the_lowest_form_eV": {"r²SCAN": 0.06}}, {"form": "C", "Sc": {"height_A": 0.0, "neighbours_A": {"Mo": [2.67, 2.67, 2.82, 2.82, 2.93, 2.93, 3.1, 3.11, 3.17, 3.18, 3.18, 3.18, 3.41, 3.41]}, "next_atom_beyond_those_A": 3.98, "Voronoi_volume_A3": 18.1, "from_the_nearest_Mo_site_A": 0.12, "Bader_charge_e": 1.37}, "Mo_atom_farthest_off_a_site": {"height_A": 0.0, "neighbours_A": {"Mo": [2.44, 2.44, 2.51, 2.51, 2.83, 2.83, 2.85, 2.85]}, "next_atom_beyond_those_A": 3.42, "Voronoi_volume_A3": 15.7, "from_the_nearest_Mo_site_A": 1.65}, "Sc_to_that_A": 4.61, "host_atoms_well_off_their_sites": 3, "over_the_lowest_form_eV": {"r²SCAN": 0.14}}, {"form": "D", "Sc": {"height_A": 0.0, "neighbours_A": {"Mo": [2.73, 2.78, 2.93, 2.96, 2.99, 3.0, 3.03, 3.1, 3.12, 3.15, 3.24, 3.25, 3.35, 3.35, 3.39]}, "next_atom_beyond_those_A": 3.92, "Voronoi_volume_A3": 19.1, "from_the_nearest_Mo_site_A": 0.15, "Bader_charge_e": 1.45}, "Mo_atom_farthest_off_a_site": {"height_A": 0.21, "neighbours_A": {"Mo": [2.35, 2.4, 2.49, 2.55, 2.63, 2.68, 2.77, 2.78], "Sc": [2.96]}, "next_atom_beyond_those_A": 3.36, "Voronoi_volume_A3": 13.9, "from_the_nearest_Mo_site_A": 1.72}, "Sc_to_that_A": 2.96, "host_atoms_well_off_their_sites": 1, "over_the_lowest_form_eV": {"r²SCAN": 0.3}}, {"form": "E", "Sc": {"height_A": 0.0, "neighbours_A": {"Mo": [2.55, 2.55, 2.58, 2.58, 2.73, 2.73]}, "next_atom_beyond_those_A": 3.11, "Voronoi_volume_A3": 16.8, "from_the_nearest_Mo_site_A": 1.58, "Bader_charge_e": 1.22}, "host_atoms_well_off_their_sites": 2, "over_the_lowest_form_eV": {"r²SCAN": 0.52}}, {"form": "F", "Sc": {"height_A": 0.97, "neighbours_A": {"Mo": [2.66, 2.67, 2.68, 2.69, 2.94, 2.95, 3.0, 3.05, 3.2, 3.22, 3.26, 3.29]}, "next_atom_beyond_those_A": 3.36, "Voronoi_volume_A3": 17.8, "from_the_nearest_Mo_site_A": 0.56, "Bader_charge_e": 1.34}, "Mo_atom_farthest_off_a_site": {"height_A": 0.98, "neighbours_A": {"Mo": [2.44, 2.45, 2.5, 2.52, 2.65, 2.74, 2.96]}, "next_atom_beyond_those_A": 3.27, "Voronoi_volume_A3": 15.8, "from_the_nearest_Mo_site_A": 1.33}, "Sc_to_that_A": 4.93, "host_atoms_well_off_their_sites": 2, "over_the_lowest_form_eV": {"r²SCAN": 0.78}}], "lowest_form_over_the_lowest_state_of_Sc_here_eV": {"r²SCAN": 2.01, "PBEsol": 1.94, "RPBE": 1.87}, "main_hops": [{"hop": 1, "between_forms": ["C", "E"], "atoms_that_move_A": [["Mo", 2.04], ["Mo", 2.02], ["Mo", 1.65], ["Sc", 1.58], ["Mo", 1.27], ["Mo", 1.24]], "Sc_at_the_top": {"height_A": 0.21, "neighbours_A": {"Mo": [2.6, 2.64, 2.65, 2.71, 2.78, 2.89, 2.91, 2.97, 3.04, 3.24, 3.34, 3.36]}, "next_atom_beyond_those_A": 3.85, "Voronoi_volume_A3": 17.0, "Bader_charge_e": 1.27}, "top_over_its_two_ends_eV": {"r²SCAN": [0.62, 0.24]}, "top_over_the_lowest_form_eV": {"r²SCAN": 0.76}}, {"hop": 2, "between_forms": ["D", "C"], "atoms_that_move_A": [["Mo", 2.64], ["Mo", 2.22], ["Mo", 1.65], ["Mo", 1.64], ["Mo", 0.89]], "Mo_at_the_top": {"height_A": 0.94, "neighbours_A": {"Mo": [2.43, 2.45, 2.54, 2.59, 2.63, 2.65, 2.9], "Sc": [2.66]}, "next_atom_beyond_those_A": 3.31, "Voronoi_volume_A3": 14.9, "Bader_charge_e": -0.36}, "top_over_its_two_ends_eV": {"r²SCAN": [0.57, 0.72]}, "top_over_the_lowest_form_eV": {"r²SCAN": 0.86}}, {"hop": 3, "between_forms": ["F", "E"], "atoms_that_move_A": [["Sc", 2.78], ["Mo", 2.44], ["Mo", 1.59], ["Mo", 1.32], ["Mo", 0.92], ["Mo", 0.88]], "Sc_at_the_top": {"height_A": 0.19, "neighbours_A": {"Mo": [2.4, 2.43, 2.58, 2.61, 2.63, 2.64, 2.68, 2.84]}, "next_atom_beyond_those_A": 3.27, "Voronoi_volume_A3": 14.6, "Bader_charge_e": 0.97}, "top_over_its_two_ends_eV": {"r²SCAN": [1.47, 1.73]}, "top_over_the_lowest_form_eV": {"r²SCAN": 2.25}}], "lowest_route_along_[001]": {"hops_in_a_repeat": 5, "repeat_A": {"[001]": 3.15, "[1-30]": 0.0}, "highest_hop": 2, "migration_barrier_eV": {"r²SCAN": 0.86, "PBEsol": 0.79, "RPBE": 0.77}}, "lowest_route_along_[1-30]": {"hops_in_a_repeat": 4, "repeat_A": {"[001]": 1.58, "[1-30]": 4.98}, "highest_hop": 3, "migration_barrier_eV": {"r²SCAN": 2.25, "PBEsol": 2.13, "RPBE": 2.2}}}], "result": {"in the perfect crystal": {"carried_in_r²SCAN_by": "Sc in place of Mo, with one Mo vacancy", "activation_energy_eV": {"r²SCAN": 4.37, "PBEsol": 4.22, "RPBE": 3.92}}, "along [001]": {"carried_in_r²SCAN_by": "Sc as an interstitial, or on a site beside an interstitial Mo atom", "activation_energy_eV": {"r²SCAN": 2.88, "PBEsol": 2.74, "RPBE": 2.63}}, "along [1-30]": {"carried_in_r²SCAN_by": "Sc in place of Mo, with one Mo vacancy", "activation_energy_eV": {"r²SCAN": 3.69, "PBEsol": 3.63, "RPBE": 3.38}}, "segregation_energy_eV_negative_if_bound": {"r²SCAN": -0.33, "PBEsol": -0.28, "RPBE": -0.31}, "easiest_top_over_the_lowest_state_in_the_perfect_crystal_eV": {"r²SCAN": 2.54, "PBEsol": 2.45, "RPBE": 2.32}, "easiest_direction_less_the_perfect_crystal_eV": {"r²SCAN": -1.49, "PBEsol": -1.48, "RPBE": -1.29}, "agreement": "The methods agree on the sign. In r²SCAN, PBEsol and RPBE the activation energy is lower along the boundary. They span 0.20 eV, or 13% of the largest.", "with_the_segregation_energy_counted": {"about": "That difference plus the segregation energy is the change in the activation energy of the flux of Sc, while it's dilute and in equilibrium with the perfect crystal. A strongly bound one soon fills its sites, and then gains less.", "easiest_direction_less_the_perfect_crystal_eV": {"r²SCAN": -1.83, "PBEsol": -1.76, "RPBE": -1.6}, "agreement": "The methods agree on the sign. In r²SCAN, PBEsol and RPBE that flux has a lower activation energy along the boundary. They span 0.23 eV, or 13% of the largest."}, "log10_rates": {"about": "The common logarithm of (kT/h) exp(−E/kT), per second, with that activation energy as E. The prefactor is assumed, and entropies and correlation are left out, so it may be off by a few powers of ten.", "at_100_C": {"easiest direction": {"r²SCAN": -26.0, "PBEsol": -24.1, "RPBE": -22.6, "spread": 3.4}, "perfect crystal": {"r²SCAN": -46.1, "PBEsol": -44.1, "RPBE": -40.1, "spread": 6.0}}, "at_400_C": {"easiest direction": {"r²SCAN": -8.4, "PBEsol": -7.4, "RPBE": -6.5, "spread": 1.9}, "perfect crystal": {"r²SCAN": -19.6, "PBEsol": -18.4, "RPBE": -16.2, "spread": 3.4}}}}, "structures": {"of": "Sc as an interstitial, or on a site beside an interstitial Mo atom, at the boundary, relaxed in r²SCAN", "cell_A": [[7.8769, 4.9818, 0.0], [-7.8769, 4.9818, 0.0], [0.0, 0.0, 26.3914]], "boundary_at_z_A": 13.2, "symbols": "Mo Mo Mo Mo Mo Mo Mo Mo Mo Mo Mo Mo Mo Mo Mo Mo Mo Mo Mo Mo Mo Mo Mo Mo Mo Mo Mo Mo Mo Mo Mo Mo Mo Mo Mo Mo Mo Mo Mo Mo Mo Mo Mo Mo Mo Mo Mo Mo Mo Mo Mo Mo Mo Mo Mo Mo Mo Mo Mo Mo Mo Mo Mo Mo Mo Mo Mo Mo Mo Mo Mo Mo Mo Mo Mo Mo Mo Mo Mo Mo Mo Mo Mo Mo Mo Mo Mo Mo Mo Mo Mo Mo Mo Mo Mo Mo Mo Mo Mo Mo Mo Mo Mo Mo Mo Mo Mo Mo Mo Mo Mo Mo Mo Mo Mo Mo Mo Mo Mo Mo Mo Mo Mo Mo Mo Mo Mo Mo Mo Mo Sc", "lowest_form_A": [[-3.15, 9.43, 0.0], [-3.57, 6.48, 1.19], [-2.73, 6.48, 25.2], [0.0, 9.43, 0.0], [-0.42, 6.48, 1.19], [0.42, 6.48, 25.2], [1.58, 4.44, 0.0], [1.15, 1.5, 1.19], [2.0, 1.5, 25.2], [3.15, 9.43, 0.0], [2.73, 6.48, 1.19], [3.57, 6.48, 25.2], [6.3, 9.43, 0.0], [5.88, 6.48, 1.19], [6.72, 6.48, 25.2], [-1.91, 8.47, 2.09], [-1.95, 5.46, 3.08], [-3.53, 7.47, 4.08], [-1.97, 9.46, 5.05], [-1.98, 6.46, 6.04], [-3.58, 8.47, 7.04], [-3.58, 5.46, 8.02], [-2.03, 7.48, 8.97], [-0.43, 9.46, 10.01], [-3.68, 6.51, 10.86], [-1.99, 8.48, 11.97], [-1.09, 8.47, 14.42], [-2.67, 6.46, 15.43], [-2.69, 9.5, 16.35], [-1.13, 7.51, 17.42], [-2.72, 5.49, 18.37], [-2.73, 8.48, 19.34], [-1.17, 6.49, 20.36], [-1.18, 9.48, 21.33], [-2.77, 7.49, 22.31], [-4.35, 5.47, 23.31], [-1.24, 8.48, 24.3], [1.24, 8.47, 2.09], [1.2, 5.46, 3.08], [-0.38, 7.47, 4.08], [1.18, 9.46, 5.06], [1.17, 6.46, 6.04], [-0.42, 8.46, 7.04], [-0.44, 5.45, 7.99], [1.13, 7.48, 8.98], [2.67, 9.45, 10.04], [-0.55, 6.43, 10.79], [1.08, 8.39, 11.99], [2.32, 5.68, 13.44], [1.98, 8.47, 14.45], [0.54, 6.49, 15.63], [0.43, 9.51, 16.38], [2.05, 7.5, 17.42], [0.44, 5.48, 18.41], [0.42, 8.5, 19.36], [1.98, 6.49, 20.36], [1.97, 9.48, 21.34], [0.38, 7.49, 22.31], [-1.2, 5.47, 23.31], [1.91, 8.48, 24.3], [2.81, 3.49, 2.09], [2.78, 0.48, 3.08], [1.19, 2.49, 4.09], [2.76, 4.47, 5.07], [2.74, 1.48, 6.04], [1.14, 3.48, 7.04], [1.14, 0.5, 8.03], [2.69, 2.47, 9.0], [4.3, 4.5, 10.01], [1.14, 1.47, 11.01], [2.74, 3.5, 11.95], [2.9, 0.6, 13.15], [3.8, 3.39, 14.36], [2.0, 1.51, 15.39], [2.09, 4.48, 16.38], [3.6, 2.51, 17.39], [2.01, 0.52, 18.36], [2.0, 3.5, 19.34], [3.56, 1.51, 20.35], [3.55, 4.49, 21.34], [1.96, 2.51, 22.31], [0.37, 0.49, 23.31], [3.49, 3.5, 24.3], [4.39, 8.47, 2.09], [4.35, 5.46, 3.08], [2.77, 7.47, 4.08], [4.33, 9.46, 5.06], [4.32, 6.46, 6.04], [2.72, 8.45, 7.06], [2.71, 5.46, 8.04], [4.27, 7.46, 9.01], [5.77, 9.43, 9.99], [2.67, 6.4, 10.99], [4.09, 8.37, 12.04], [4.97, 5.65, 13.25], [5.15, 8.57, 14.46], [3.67, 6.53, 15.47], [3.59, 9.51, 16.37], [5.19, 7.5, 17.38], [3.6, 5.5, 18.38], [3.58, 8.5, 19.35], [5.13, 6.48, 20.34], [5.12, 9.47, 21.33], [3.53, 7.49, 22.31], [1.95, 5.48, 23.31], [5.06, 8.48, 24.3], [7.54, 8.47, 2.09], [7.5, 5.46, 3.09], [5.92, 7.47, 4.08], [7.48, 9.45, 5.05], [7.47, 6.46, 6.05], [5.88, 8.45, 7.04], [5.87, 5.47, 8.02], [7.42, 7.47, 9.05], [9.0, 9.45, 10.01], [5.84, 6.39, 10.95], [-0.07, 6.24, 13.24], [7.9, 5.51, 13.18], [8.55, 8.53, 14.5], [6.77, 6.55, 15.34], [6.78, 9.49, 16.35], [8.32, 7.49, 17.39], [6.74, 5.52, 18.35], [6.73, 8.49, 19.34], [8.28, 6.49, 20.35], [8.27, 9.47, 21.34], [6.68, 7.49, 22.31], [5.1, 5.47, 23.31], [8.21, 8.48, 24.31], [-2.44, 5.8, 12.94], [7.22, 8.4, 12.18]], "top_of_the_easiest_route_A": [[-3.15, 9.43, 0.0], [-3.57, 6.48, 1.19], [-2.73, 6.48, 25.2], [0.0, 9.43, 0.0], [-0.42, 6.48, 1.19], [0.42, 6.48, 25.2], [1.58, 4.44, 0.0], [1.15, 1.5, 1.19], [2.0, 1.5, 25.2], [3.15, 9.43, 0.0], [2.73, 6.48, 1.19], [3.57, 6.48, 25.2], [6.3, 9.43, 0.0], [5.88, 6.48, 1.19], [6.72, 6.48, 25.2], [-1.9, 8.47, 2.09], [-1.93, 5.46, 3.08], [-3.51, 7.46, 4.08], [-1.94, 9.44, 5.06], [-1.95, 6.44, 6.04], [-3.53, 8.45, 7.04], [-3.55, 5.44, 8.0], [-1.96, 7.44, 8.99], [-0.41, 9.41, 10.08], [-3.66, 6.56, 10.77], [-2.09, 8.21, 12.09], [-0.8, 5.89, 13.63], [-1.16, 8.57, 14.48], [-2.74, 6.53, 15.36], [-2.78, 9.55, 16.38], [-1.2, 7.53, 17.39], [-2.77, 5.53, 18.35], [-2.78, 8.51, 19.35], [-1.21, 6.51, 20.35], [-1.22, 9.5, 21.33], [-2.79, 7.5, 22.31], [-4.37, 5.48, 23.31], [-1.25, 8.49, 24.3], [1.25, 8.47, 2.09], [1.22, 5.45, 3.08], [-0.36, 7.46, 4.09], [1.21, 9.44, 5.07], [1.2, 6.45, 6.04], [-0.38, 8.44, 7.06], [-0.38, 5.44, 8.0], [1.16, 7.44, 9.02], [2.76, 9.4, 10.12], [-0.4, 6.36, 10.96], [0.96, 8.37, 12.08], [1.83, 5.6, 13.26], [1.95, 8.49, 14.49], [0.49, 6.58, 15.55], [0.37, 9.55, 16.41], [1.99, 7.53, 17.42], [0.39, 5.52, 18.39], [0.38, 8.52, 19.36], [1.94, 6.51, 20.35], [1.94, 9.49, 21.34], [0.36, 7.5, 22.31], [-1.22, 5.48, 23.31], [1.9, 8.49, 24.3], [2.82, 3.49, 2.09], [2.79, 0.47, 3.08], [1.22, 2.48, 4.08], [2.79, 4.46, 5.05], [2.77, 1.46, 6.04], [1.18, 3.45, 7.03], [1.2, 0.44, 8.05], [2.72, 2.47, 8.97], [4.36, 4.47, 10.02], [1.16, 1.45, 10.99], [2.71, 3.54, 11.98], [5.3, 9.92, 12.26], [3.6, 3.5, 14.45], [1.91, 1.55, 15.48], [2.0, 4.55, 16.38], [3.55, 2.53, 17.38], [1.96, 0.54, 18.39], [1.96, 3.53, 19.35], [3.52, 1.53, 20.35], [3.51, 4.51, 21.33], [1.93, 2.52, 22.31], [0.35, 0.5, 23.3], [3.48, 3.5, 24.3], [4.39, 8.47, 2.09], [4.37, 5.45, 3.09], [2.79, 7.46, 4.09], [4.36, 9.44, 5.06], [4.36, 6.45, 6.06], [2.76, 8.44, 7.07], [2.77, 5.44, 8.01], [4.33, 7.43, 9.06], [5.93, 9.36, 9.86], [2.7, 6.31, 10.91], [3.79, 7.84, 12.47], [4.84, 5.48, 13.25], [5.22, 8.51, 14.47], [3.56, 6.53, 15.38], [3.55, 9.54, 16.36], [5.13, 7.53, 17.37], [3.54, 5.53, 18.36], [3.54, 8.52, 19.34], [5.1, 6.51, 20.34], [5.09, 9.49, 21.33], [3.51, 7.5, 22.31], [1.93, 5.48, 23.31], [5.05, 8.49, 24.3], [7.55, 8.47, 2.09], [7.52, 5.45, 3.09], [5.94, 7.46, 4.08], [7.51, 9.44, 5.05], [7.51, 6.44, 6.06], [5.91, 8.42, 7.01], [5.93, 5.44, 8.05], [7.5, 7.39, 9.03], [9.04, 9.41, 10.0], [5.91, 6.4, 11.06], [7.47, 8.43, 11.99], [7.81, 5.54, 13.18], [8.4, 8.46, 14.4], [6.68, 6.54, 15.37], [6.73, 9.53, 16.37], [8.28, 7.53, 17.38], [6.68, 5.53, 18.35], [6.68, 8.52, 19.35], [8.25, 6.51, 20.34], [8.24, 9.49, 21.34], [6.66, 7.5, 22.31], [5.08, 5.48, 23.3], [8.2, 8.48, 24.3], [2.94, 0.73, 13.18]]}, "notes_on_the_results": {"doubts": ["For Sc as an interstitial, or on a site beside an interstitial Mo atom, at the boundary: its highest hop along [001] moves 5 atoms at once, by 9.0 Å in all, in a cell only 9.3 Å wide, so its barrier may depend on that width.", "For Sc as an interstitial, or on a site beside an interstitial Mo atom, at the boundary: its highest hop along [1-30] moves 6 atoms at once, by 9.9 Å in all, in a cell only 9.3 Å wide, so its barrier may depend on that width."]}, "run_times": ["search for forms and paths on the learned potential PET-MAD, 33 runs (127 to 131 atoms): 1 to 2,816 s each on 8 vCPUs (AMD EPYC, AMD EPYC 9755, Intel Xeon).", "search for forms and paths on the learned potential PET-MAD, 3 runs (129 to 131 atoms): 31 to 3,058 s each on 16 vCPUs (AMD EPYC 9755, Intel Xeon Platinum 8488C).", "force constants on the learned potential PET-MAD, from which DFT's optimiser starts, 28 runs (129 to 131 atoms): 36 to 207 s each on 8 vCPUs (AMD EPYC 9755, AMD EPYC 9845).", "r²SCAN relaxations of forms, paths and saddles in the DFT code, 34 runs (129 to 131 atoms): 22 to 201 s each on one H100.", "r²SCAN single point, with a search for lower electronic states, in the DFT code, 28 runs (127 to 131 atoms): 34 to 58 s each on one H100.", "PBEsol stresses of the perfect crystal, for its lattice, in the DFT code (1 atoms): 5 s on 16 vCPUs (AMD EPYC).", "PBEsol single point, with a search for lower electronic states, in the DFT code, 12 runs (127 to 131 atoms): 20 to 30 s each on one H100.", "RPBE stresses of the perfect crystal, for its lattice, in the DFT code (1 atoms): 4 s on 16 vCPUs (AMD EPYC).", "RPBE single point, with a search for lower electronic states, in the DFT code, 12 runs (127 to 131 atoms): 16 to 37 s each on one H100.", "r²SCAN single point, with a search for lower electronic states, in the DFT code, 2 runs (128 to 130 atoms): 265 to 606 s each on 16 vCPUs (AMD EPYC).", "PBEsol single point, with a search for lower electronic states, in the DFT code, 2 runs (128 to 130 atoms): 143 to 260 s each on 16 vCPUs (AMD EPYC).", "RPBE single point, with a search for lower electronic states, in the DFT code, 2 runs (128 to 130 atoms): 108 to 254 s each on 16 vCPUs (AMD EPYC).", "r²SCAN relaxations of forms, paths and saddles in the DFT code, 6 runs (127 to 128 atoms): 376 to 1,126 s each on 8 vCPUs (AMD EPYC 9755)."]}